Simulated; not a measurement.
{"formula": "HfTiNi2", "space_group": "P2_1/m", "property": "plasma frequency and Fermi velocity", "method": {"name": "r²SCAN", "program": "The DFT code and BoltzTraP2 26.3.1", "known_error": "In our tests on 28 metals, its plasma frequencies missed the measured ones by 13% in the median and were mostly too high, most of all in the magnets Fe and FeSn, at 1.7 and 2.6 times the measured."}, "notes": ["BoltzTraP2 interpolated the bands from 3540 irreducible k-points. The sums over the Fermi surface are at 300 K, without spin–orbit coupling. The plasma frequency is Drude's, unscreened. All electrons are taken to have one mean free path λ, which isn't calculated. Correlations that make electrons heavier are left out."], "values": {"plasma_frequency_eV": 3.29, "rms_fermi_velocity_1e5_m_per_s": 3.12, "resistivity_times_mean_free_path_1e-16_ohm_m2": 15.4, "lowest_plasma_frequency_eV": 2.99, "highest_plasma_frequency_eV": 3.73, "resistivity_times_mean_free_path_along_best_axis_1e-16_ohm_m2": 12.5, "resistivity_times_mean_free_path_along_worst_axis_1e-16_ohm_m2": 17.5}, "structure": {"cell": {"a": 5.142, "b": 4.001, "c": 6.184, "beta": 111.92}, "sites": [["Hf", "2e", 0.2199, 0.25, 0.4179], ["Ti", "2e", 0.2198, 0.25, 0.9202], ["Ni", "2e", 0.6636, 0.25, 0.2756], ["Ni", "2e", 0.6744, 0.25, 0.8239]], "relaxed_in": "r²SCAN", "starting_structure": "a calculated one from the Alexandria database"}, "ground_state": {"method": "r²SCAN", "program": "dft", "energy_above_hull_meV_per_atom": 1, "magnetic_order": "none"}, "notes_on_the_results": {"notes": ["The plasma frequency is 3.73 eV at 7° from c, 3.12 along b and 2.99 at 7° from the normal to the bc plane, with a root mean square of 3.29. On their own k-mesh, these sums have 0.63 states per eV and atom at the Fermi level.", "The resistivity times λ is 12.5 × 10⁻¹⁶ Ω m² at 10° from [10−1] and 17.5 across that direction, with a harmonic mean of 15.4."]}, "run_times": {"this_property": ["r²SCAN single point with band energies, 9 runs (8 atoms, 384 k-points): from 15 s (bands at 180 k-points) to 32 s (bands at 1,180 k-points) on 16 vCPUs (AMD EPYC), summing to 3.0 min.", "BoltzTraP2, band interpolation and Boltzmann transport, 3 runs (8 atoms, 5 bands): from 4 s (180 irreducible k-points) to 9 s (1,274 irreducible k-points) on 4 vCPUs (AMD EPYC), summing to 18 s.", "BoltzTraP2, band interpolation and Boltzmann transport (8 atoms, 5 bands, 3,540 irreducible k-points): 32 s on 32 vCPUs (AMD EPYC).", "Together these used 67 vCPU-minutes."]}}